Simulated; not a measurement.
{"property": "adsorption energy", "adsorbate": "WCl5", "adsorbate_name": "tungsten pentachloride", "adsorbate_formula": "Cl5W", "surface": "bare Ru(0001)", "series": ["Adsorption of compounds of W on bare Ru(0001), changing the ligands", "Adsorption of the compounds MCl5 on bare Ru(0001), changing the central atom M", "Adsorption of WCl5 on the close-packed faces of bare metals, changing the metal", "Adsorption of WCl5 on the metals, nitrides and oxides that meet in selective deposition, changing the surface", "Adsorption of WCl5 on Ru(0001), changing how the surface is ended"], "definition": "The energy of the slab with one adsorbate, less those of the relaxed clean slab and the free adsorbate, so that a negative one means binding. It has no zero-point, thermal or spin–orbit term.", "method": "Plane-wave PAW DFT, with a dipole correction and Gaussian smearing of 0.2 eV, extrapolated to none. r²SCAN+rVV10 relaxed the slabs at a cutoff of 570 eV with a shifted 2×2 mesh, and their energies are single points with a shifted 3×3 mesh. rev-vdW-DF2 and vdW-DF2 each relaxed the lowest structure and its references again, with no search of its own (so a looser form may be lower in it) and with the slab scaled to its own lattice, at 510 eV (570 for vdW-DF2). The free adsorbate is in a box, at Γ with 0.01 eV of smearing. The DFT code's cutoffs are the middle of a smooth edge, and its single points have its search for lower electronic states. Its runs with the adsorbate are spin-polarised, with a free moment.", "slab": "The slab was cut from the bulk crystal, with 4 atomic layers. The lowest 2 are held at the bulk's places. Its cell has 64 Ru, and one adsorbate on one side, which is 0.99 per nm².", "search": "The learned potential PET-MAD with D3 and another learned potential proposed poses from 208 starts and 48 further moves. DFT took a few steps in 11 trials, and went on to relax 6. The search was for the whole molecule, and didn't look for its reactions, whose products may lie much lower. Starts were put in contact, so a barrier may lie between the gas and a structure here.", "known_errors": "Against 16 measured energies of NH₃ and small organic molecules on Cu, Ag, Au and Pt, r²SCAN+rVV10 failed our check. It missed them by 0.22 eV on average (31% of their mean), always binding too strongly, and changes between like cases by 0.22 eV (42%). The other methods' errors in the energies were 11% in rev-vdW-DF2, 34% in vdW-DF2 and 55% in RPBE (4 cases). None of those adsorbates had Cl or W. Against the RPA on its own structures, on Cu, Ru, Mo and TiN, r²SCAN+rVV10 bound molecules more strongly by 0.42 eV on average (44%, in 38 cases), and atoms and radicals by 0.45 eV (12%, in 17). rev-vdW-DF2 did so by 21% and 13%. In 70 random cases, two searches that were at least as thorough as this one differed by over 0.05 eV in five (by up to 1.2 eV, or about 50%), and in a sixth only one of them found a minimum with the molecule whole. So a lower structure is missed in a few per cent or more. In 25 cases, 1.3 to 2 times the area moved the energy by 0.02 eV on average (1%), and 0.19 at most. On ten metallic faces two more held layers moved CO's and O's energies by 0.06 eV on average (2%), and by 0.13 at most.", "adsorption_energy_eV": {"r²SCAN+rVV10": -5.34, "rev-vdW-DF2": -4.82, "vdW-DF2": -3.16}, "agreement": "The 3 functionals agree on the sign. They span 2.18 eV, or 41% of r²SCAN+rVV10's value.", "lower_product_from_another_start": {"about": "So in r²SCAN+rVV10 the whole adsorbate is at best metastable. The barrier to this wasn't calculated and may be high, and other products may lie lower.", "binding": "It is split into Cl3W (bonded to the surface's Ru) and 2 × Cl (bonded to the surface's Ru). Within the adsorbate 2 W–Cl bonds opened.", "energy_from_the_same_zero_eV": {"r²SCAN+rVV10": -6.01, "rev-vdW-DF2": -5.53, "vdW-DF2": -3.91}}, "log10_of_the_desorption_rate_per_s": {"about": "Only an estimate, which takes the binding energy for the barrier. Its prefactor of 1e16 per second is assumed, and could be off by two or three powers of ten. Each 0.1 eV of error in the energy is about another, and r²SCAN+rVV10 mostly binds too strongly, so the true rate is probably higher, and may lie outside the range. A reaction may come first.", "150 °C": {"r²SCAN+rVV10": -48, "range_over_the_functionals": [-48, -22]}, "300 °C": {"r²SCAN+rVV10": -31, "range_over_the_functionals": [-31, -12]}}, "in_r²SCAN+rVV10": {"geometry": {"about": "A bond here is a distance within 0.4 Å of the sum of two covalent radii, or 0.3 Å with H.", "binding": "Its W is bonded to 3 Ru of the surface; 2 of its Cl are each bonded to 1 Ru of the surface; 2 of its Cl are each bonded to 2 Ru of the surface.", "bonds_to_the_surface": {"adsorbate W (which had bonds to 5 Cl) to surface Ru": {"ang": [2.47, 2.86, 2.86], "bond_index_ICOBI": [0.83, 0.34, 0.34]}, "adsorbate Cl (which had bonds to 1 W) to surface Ru": {"ang": [2.4, 2.4, 2.48, 2.48, 2.58, 2.59], "bond_index_ICOBI": [0.32, 0.32, 0.27, 0.27, 0.22, 0.22]}}, "height_of_its_lowest_Cl_over_the_outermost_Ru_ang": 2.13, "its_most_changed_bonds_free_and_adsorbed_ang": {"W–Cl": [[2.225, 2.561], [2.31, 2.561], [2.237, 2.381], [2.234, 2.342]]}, "largest_move_in_the_slab_but_for_H_ang": {"Ru": 0.12}, "shortest_distance_to_its_periodic_images_ang": 6.17}, "parts_of_the_energy_eV": {"straining_the_slab": 0.36, "straining_the_adsorbate": 2.47, "between_its_periodic_images_without_the_slab": -0.01, "joining_the_two_in_those_shapes": -8.16}, "rVV10's_term_within_the_whole_eV": -0.98, "bader_charges_e": {"net_on_the_adsorbate's_atoms": -0.91, "at_its_closest_bonds_before_and_after": {"adsorbate W (which had bonds to 5 Cl)": [2.25, 1.66], "adsorbate Cl (which had bonds to 1 W)": [-0.49, -0.5], "surface Ru": [-0.06, -0.07]}}, "dipole_of_the_free_adsorbate_debye": 0.58, "work_function_clean_and_covered_eV": [5.15, 5.55], "d_band_centre_of_the_clean_site_from_the_fermi_level_eV": {"Ru": -1.59}, "moments_muB": {"free_adsorbate": 1.0, "clean_slab": 0.0, "slab_with_the_adsorbate": 0.55, "of_which_on_the_adsorbate_by_hirshfeld": 0.98, "largest_on_an_atom_of_the_slab": {"Ru": -0.09}}, "vibrations": {"about": "Harmonic and unscaled. The slab is fixed but for atoms bonded to the adsorbate (unless 6.5 or more times as heavy as their partner), so some modes are partly the slab's. The zero-point change is with all of it fixed. The adsorbed list has only modes with over 12% of their kinetic energy on the adsorbate, so it may lack the Ru–W stretching against the surface, in which mostly the slab's lighter atom moves. Modes against the surface are rough, and those under 100 cm⁻¹ aren't listed.", "free_per_cm": [420, 410, 390, 362, 335, 188, 169, 166, 143, 108], "adsorbed_per_cm": [340, 306, 303, 259, 257, 251, 250, 246, 212, 203, 196, 190, 190, 189, 183, 177, 147, 131, 121, 120, 117, 109, 100], "change_of_zero_point_energy_on_adsorption_eV": 0.02}, "other_relaxed_structures": [{"binding": "Its W is bonded to 3 Ru of the surface; 2 of its Cl are each bonded to 1 Ru of the surface; 2 of its Cl are each bonded to 2 Ru of the surface.", "closest_bonds": ["adsorbate W (which had bonds to 5 Cl) to surface Ru, 2.45 Å", "adsorbate W (which had bonds to 5 Cl) to surface Ru, 2.87 Å"], "energy_from_the_same_zero_eV": -5.22}, {"binding": "Its W is bonded to 3 Ru of the surface; 3 of its Cl are each bonded to 1 Ru of the surface; 1 of its Cl is bonded to 3 Ru of the surface.", "closest_bonds": ["adsorbate W (which had bonds to 5 Cl) to surface Ru, 2.52 Å", "adsorbate W (which had bonds to 5 Cl) to surface Ru, 2.61 Å"], "energy_from_the_same_zero_eV": -5.21}], "structure": {"about": "In Å, from the slab's nearest atom, with z along the outward normal.", "cell_ang": [[10.788, 0.0, 0.0], [-5.394, 9.343, 0.0], [0.0, 0.0, 27.0]], "adsorbate": ["W -0.54 1.89 2.07", "Cl -1.24 4.35 2.03", "Cl -3.02 1.25 2.03", "Cl 0.04 -0.40 2.36", "Cl 1.73 2.54 2.37", "Cl -0.97 2.13 4.36"], "nearest_atoms_of_the_slab": ["Ru 0.00 0.00 0.00", "Ru 1.37 2.37 0.00", "Ru -1.36 2.37 -0.21", "Ru -2.76 0.02 -0.10", "Ru -0.03 4.75 -0.10", "Ru -2.67 4.71 -0.09", "Ru -4.05 2.33 -0.09", "Ru 1.34 -2.33 -0.12", "Ru 4.05 2.37 -0.12", "Ru 2.71 4.72 -0.12", "Ru -1.37 -2.34 -0.12", "Ru -5.44 0.01 -0.13", "Ru -1.37 7.07 -0.13", "Ru 2.71 0.01 -0.13"]}}, "as_the_other_functionals_relaxed_it": {"rev-vdW-DF2": {"lattice_longer_by_percent": 0.5, "bond_from_its_W_to_Ru_ang": 2.47}, "vdW-DF2": {"lattice_longer_by_percent": 3.6, "bond_from_its_W_to_Ru_ang": 2.55}}, "orbital_levels_from_the_vacuum_eV": {"about": "An empty level within 1.2 eV of the vacuum is left out.", "r²SCAN+rVV10": {"free_adsorbate": {"highest_filled": -5.87, "lowest_empty": -5.34}}}, "runs_below": "They are those on the slab with its adsorbate, and any that ran out of memory. The references' had like inputs, and are left out with their warnings. The first steps were stopped after six on purpose, which the DFT code can call a failure.", "run_times": ["relaxations with a learned potential, and not DFT (70 atoms): 26 s on one shared H100.", "search for poses with the learned potential PET-MAD-S 1.6.0 and D3 (70 atoms): 610 s on 16 vCPUs (Intel Xeon).", "r²SCAN+rVV10 first steps from several poses in the DFT code, 4 runs (70 atoms): 398 to 2,130 s each on 8 vCPUs (AMD EPYC).", "r²SCAN+rVV10 relaxation, 4 runs (70 atoms): 230 to 1,361 s each on 8 vCPUs (AMD EPYC, Intel Xeon).", "run in the DFT code that needed more memory: 443 s on 8 vCPUs (AMD EPYC).", "r²SCAN+rVV10 forces at displaced structures, for vibrations, in the DFT code (70 atoms): 6,104 s on 16 vCPUs (AMD EPYC).", "r²SCAN+rVV10 single point, 3 runs (70 atoms): 743 to 1,635 s each on 16 vCPUs (AMD EPYC).", "r²SCAN+rVV10 single point (70 atoms): 305 s on 8 vCPUs (AMD EPYC).", "rev-vdW-DF2 relaxation, 2 runs (70 atoms): 215 to 217 s each on 8 vCPUs (AMD EPYC).", "rev-vdW-DF2 single point (70 atoms): 517 s on 16 vCPUs (AMD EPYC).", "vdW-DF2 relaxation, 2 runs (70 atoms): 163 to 287 s each on 8 vCPUs (AMD EPYC).", "vdW-DF2 single point (70 atoms): 515 s on 16 vCPUs (AMD EPYC).", "rev-vdW-DF2 single point (70 atoms): 109 s on 8 vCPUs (Intel Xeon).", "vdW-DF2 single point (70 atoms): 89 s on 8 vCPUs (AMD EPYC)."]}